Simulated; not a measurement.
{"formula": "SrCaIr2Si2", "space_group": "P4mm", "property": "Bader charges", "method": {"name": "r²SCAN, with Bader's analysis of the density", "program": "our DFT code", "known_error": "In our tests on over 100 crystals, our DFT code's and VASP's mean charges of an element differed by 0.01 e in the median, and by about 0.3 e at most, in perchlorates, where our DFT code's match a calculation with all the electrons."}, "notes": ["Sites are numbered by element in the order of the structure's list, and are given only where an element's atoms differ by 0.05 e or more.", "A Bader charge is not an oxidation state: in a salt it's usually smaller, and in an alloy it also counts how the atoms share the space.", "Our own script averages the atoms' charges, and gives any maximum of the density on a bond between two like atoms of a non-metal or metalloid to those atoms.", "Electrons between the atoms, as in an electride, count as an atom's unless the density has a maximum there.", "The values leave out spin–orbit coupling."], "values": {"mean_charges_e": {"Sr": 1.26, "Ca": 1.3, "Ir": -1.53, "Si": 0.25}, "charges_of_unlike_sites_e": {"Si1": 0.22, "Si2": 0.28}, "mean_basin_volumes_Å3": {"Sr": 22.6, "Ca": 16.9, "Ir": 22.4, "Si": 23.9}}, "structure": {"cell": {"a": 4.095, "c": 7.885}, "sites": [["Sr", "1a", 0, 0, 0], ["Ca", "1b", 0.5, 0.5, 0.3656], ["Ir", "2c", 0.5, 0, 0.6637], ["Si", "1a", 0, 0, 0.5027], ["Si", "1b", 0.5, 0.5, 0.822]], "relaxed_in": "r²SCAN", "starting_structure": "a calculated one from the Open Quantum Materials Database"}, "ground_state": {"method": "r²SCAN", "program": "our DFT code", "energy_above_hull_meV_per_atom": 29, "magnetic_order": "none"}, "run_times": {"this_property": ["Our DFT code, r²SCAN single point with Bader charges (6 atoms, 648 k-points): 34 s on 4 vCPUs (AMD EPYC)."]}}